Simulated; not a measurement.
{"series": "The hops that limit the travel of guests between the sites in zinc-blende GaAs, at the charge +2", "what_changes": "the guest", "about": "These values are gathered from the members' own records, and the series may have further members that aren't given here. A pair of members is compared in the methods that have both. The methods disagree on it if two put it in opposite orders, each by more than any stated margin, and it's otherwise too close to tell if one is within that margin. Signs are counted likewise. A percentage is null where the mean size is within the margin. Agreement between methods doesn't show that they're right.", "quantities": [{"quantity": "the migration volume, in Å³", "methods_and_checks": ["Plane-wave PAW DFT, from supercells' stresses, with each method on its own lattice. This kind missed its check against measurements. The main methods missed five measured migration volumes, all small, by 93% of their mean size on average. Only one was in a host with a gap, germanium, where r²SCAN has the right sign but over twice the size. No saddle's anisotropy was checked. A migration volume can depend on the supercell's size, mostly in oxides and Ge. In r²SCAN a larger supercell changed 13 of 77 migration volumes by over 10% and 0.5 Å³, with a median of 19% among those. Ten of them were among the 32 in oxides, and two among the five in Ge."], "members": [{"member": "an interstitial Be", "r²SCAN": -0.7, "HSE06": -0.8, "PBEsol": -1.4}, {"member": "an interstitial Ca", "r²SCAN": 7.2, "HSE06": 7.4, "PBEsol": 7.0}, {"member": "an interstitial Ge", "r²SCAN": 9.3, "HSE06": 9.1, "PBEsol": 7.4}, {"member": "an interstitial Mg", "r²SCAN": 3.6, "HSE06": 3.4, "PBEsol": 3.4}, {"member": "an interstitial Mn", "r²SCAN": 3.7, "HSE06": 3.6, "PBEsol": 4.1}, {"member": "an interstitial Mo", "note": "By the search, a change of spin on the way could lower the barrier.", "r²SCAN": 15.2, "HSE06": 15.3, "PBEsol": 15.7}, {"member": "an interstitial Ru", "note": "By the search, a change of spin on the way could lower the barrier."}, {"member": "an interstitial Si", "note": "The atom that moves most is Ga. In its lowest form the added Si has taken a site of Ga, and the atom between the sites is the Ga that it ousted.", "r²SCAN": 4.6, "HSE06": 3.8, "PBEsol": 4.2}, {"member": "an interstitial Sn", "note": "The atom that moves most is Ga. In its lowest form the added Sn has taken a site of Ga, and the atom between the sites is the Ga that it ousted.", "r²SCAN": -0.8, "HSE06": -1.0, "PBEsol": -2.0}, {"member": "an interstitial Ta", "note": "By the search, a change of spin on the way could lower the barrier.", "r²SCAN": 14.8, "HSE06": 15.0, "PBEsol": 16.3}, {"member": "an interstitial Ti", "r²SCAN": 10.6, "HSE06": 10.3, "PBEsol": 11.7}, {"member": "an interstitial Zn", "r²SCAN": -1.0, "HSE06": -0.1, "PBEsol": 0.5}, {"member": "an interstitial vanadium", "r²SCAN": 10.4, "HSE06": 10.6, "PBEsol": 11.2}]}]}